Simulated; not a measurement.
{"formula": "(UO2)2(C2O4)(OH)2·2H2O", "space_group": "P-1", "property": "refractive index and optical absorption", "method": {"name": "r²SCAN+rVV10 by independent particles, moved to HSE06's gap, without excitons, local fields, phonons or spin–orbit coupling", "program": "dft", "known_error": "In our tests on 54 crystals with direct gaps over 1.2 eV, it missed the refractive index measured below the gap by 3% on average, while Abbe numbers were about a quarter too high, and absorption near the edge was often only half the measured."}, "notes": ["The onsets share the error of HSE06's gap.", "Coordinates of k are in the reciprocal axes of the conventional cell.", "The remaining notes are on the crystal's structure and ground state.", "Where empty 5f levels set the gap, that in r²SCAN+rVV10 can be far narrower than a hybrid functional's, and we haven't tested it against measurement.", "With spin–orbit coupling a gap in r²SCAN+rVV10 is usually too narrow, so it needn't be nearer the real one than the gap without."], "caution": "Some of these results are doubtful; see the notes after them.", "values": {"refractive_index_at_long_wavelengths": 1.73, "electronic_permittivity": 3.0, "refractive_index_at_589_nm": 1.76, "refractive_index_at_589_nm_by_polarisation": {"at 24° from b": 1.66, "at 31° from a": 1.8, "at 36° from c": 1.82}, "birefringence_at_long_wavelengths": 0.159, "birefringence_at_589_nm": 0.159, "abbe_number": 36, "onset_of_direct_absorption_at_1_per_μm_eV": 4.45, "onset_above_band_gap_eV": 0.2, "onset_of_direct_absorption_at_10_per_μm_eV": 4.59, "direct_absorption_at_589_nm_per_μm": 0, "efficiency_of_an_ideal_solar_cell_0.5_μm_thick_by_direct_absorption_percent": 0.0}, "structure": {"cell": {"a": 5.465, "b": 6.027, "c": 7.703, "alpha": 85.43, "beta": 90.59, "gamma": 83.55}, "sites": [["U", "2i", 0.1363, 0.1539, 0.297], ["H", "2i", 0.0304, 0.647, 0.3149], ["H", "2i", 0.1453, 0.3984, 0.8478], ["H", "2i", 0.2955, 0.7498, 0.4993], ["C", "2i", 0.476, 0.1156, 0.9511], ["O", "2i", 0.0221, 0.467, 0.7601], ["O", "2i", 0.1151, 0.9165, 0.8276], ["O", "2i", 0.1251, 0.8038, 0.4651], ["O", "2i", 0.3282, 0.2576, 0.0205], ["O", "2i", 0.3797, 0.2402, 0.4232], ["O", "2i", 0.4165, 0.854, 0.189]], "relaxed_in": "r²SCAN+rVV10", "starting_structure": "a measured one from the Crystallography Open Database"}, "ground_state": {"method": "r²SCAN+rVV10", "program": "dft", "energy_above_hull_meV_per_atom": 43, "magnetic_order": "none"}, "notes_on_the_results": {"notes": ["Every transition is moved up by 1.80 eV, which makes the least direct gap 4.28 eV, as in HSE06. The band gap in HSE06 is 4.26 eV, and without phonons nothing is absorbed between the two.", "The transition across r²SCAN+rVV10's least direct gap, at the zone-boundary point k = (0.5, 0.5, 0.5), is forbidden or nearly so: its Kane energy 2|p|²/m is under 0.01 eV. No transition at that point up to 3.0 eV higher has a mean Kane energy of 1 eV.", "Some polarisation reaches 1 per μm at 4.44 eV, and at 5.07 eV all of them do, a spread of 0.63 eV. The first polarisation lies at 46° from c and the last at 39° from a, 87° apart.", "Up to 11 eV, the mean ε₂, smoothed, has peaks of 2.3 at 5.4 eV, 1.6 at 6.9 eV, 3.5 at 9.1 eV and 1.7 at 10.1 eV.", "Local fields would lower the index and the absorption most for light polarised perpendicular to its chains. With an empty 5f shell, the real absorption can begin far under HSE06's gap. UO₃'s begins about 1 eV under it (Wei et al., Chem. Sci. 16, 6744, 2025), and uranyl salts absorb from 2.5 eV (Skrodzki et al., Sci. Rep. 8, 11629, 2018), though our HSE06 gives UO₂F₂ a gap of 5.0 eV. If p, d or f levels of uranium form a band edge, spin–orbit coupling mixes them, which can brighten a weak or forbidden transition, though not one that parity forbids, and can shrink the spread between polarisations. r²SCAN+rVV10 misplaces the f levels of uranium, so the transitions from or to them are unreliable.", "Spin–orbit coupling, which is left out, narrows the least direct gap by 0.19 eV, and may move the onsets by as much.", "A uranyl group also absorbs light from about 2.5 eV (Skrodzki et al., 2018, Sci. Rep. 8, 11629), by an excitation within the group, which a band gap leaves out."]}, "run_times": {"this_property": ["HSE06 single point with band energies (22 atoms, 40 k-points, bands at 5 k-points): 1.8 min on 16 vCPUs (AMD EPYC).", "r²SCAN+rVV10 single point with independent-particle optics, 2 runs (22 atoms, 72 k-points): 17 s (1 k-point for the optics, 54 empty bands) and 3.1 min (83 empty bands) on 16 vCPUs (AMD EPYC).", "Together these used 82 vCPU-minutes."]}}